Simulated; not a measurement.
{"formula": "Ti2TaV2B6", "space_group": "Cmmm", "property": "Bader charges", "method": {"name": "r²SCAN, with Bader's analysis of the density", "program": "our DFT code", "known_error": "In our tests on over 100 crystals, our DFT code's and VASP's mean charges of an element differed by 0.01 e in the median, and by about 0.3 e at most, in perchlorates, where our DFT code's match a calculation with all the electrons."}, "notes": ["Sites are numbered by element in the order of the structure's list, and are given only where an element's atoms differ by 0.05 e or more.", "A Bader charge is not an oxidation state: in a salt it's usually smaller, and in an alloy it also counts how the atoms share the space.", "Our own script averages the atoms' charges, and gives any maximum of the density on a bond between two like atoms of a non-metal or metalloid to those atoms.", "Electrons between the atoms, as in an electride, count as an atom's unless the density has a maximum there.", "The values leave out spin–orbit coupling."], "values": {"mean_charges_e": {"Ti": 1.39, "Ta": 1.57, "V": 0.98, "B": -1.05}, "charges_of_unlike_sites_e": {"B1": -1.15, "B2": -1.08, "B3": -0.92}, "mean_basin_volumes_Å3": {"Ti": 8.9, "Ta": 11.0, "V": 10.0, "B": 9.4}}, "structure": {"cell": {"a": 3.029, "b": 21.806, "c": 3.181}, "sites": [["Ti", "4i", 0, 0.3814, 0], ["Ta", "2a", 0, 0, 0], ["V", "4j", 0, 0.197, 0.5], ["B", "4i", 0, 0.2725, 0], ["B", "4j", 0, 0.0854, 0.5], ["B", "4j", 0, 0.4578, 0.5]], "relaxed_in": "r²SCAN", "starting_structure": "a calculated one from the Open Quantum Materials Database"}, "ground_state": {"method": "r²SCAN", "program": "our DFT code", "energy_above_hull_meV_per_atom": 57, "magnetic_order": "none"}, "run_times": {"this_property": ["Our DFT code, r²SCAN single point with Bader charges (11 atoms, 960 k-points): 57 s on 4 vCPUs (Intel Xeon)."]}}